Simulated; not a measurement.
{"formula": "Mg2CdTeSe2", "space_group": "Cmc2_1", "property": "Pockels effect", "method": {"name": "r²SCAN perturbation theory for χ⁽²⁾, the Raman tensors and the Born charges, and r²SCAN+rVV10 finite displacements for the vibrations at Γ, in a clamped cell at 0 K and at low optical frequency", "program": "The DFT code, with our own scripts for combining those by Veithen, Gonze and Ghosez's formula", "known_error": "In our tests on ten bulk crystals with gaps over 1.5 eV in r²SCAN, a main entry was typically 16% from the measured one and 0.6 to 1.3 times it, but three or four times off against films of AlN and GaN, and other entries were rougher."}, "notes": ["r is in Voigt's notation, with x, y and z along a, b and c. Symmetry gives the entries that aren't listed, and all change sign in the inverted crystal.", "Each largest value is over all polarisations of the light and directions of the field. The field's sense, which isn't given, is the one that makes r positive, and its parts' signs follow that.", "A field E changes the refractive index n by −n³rE/2.", "The values leave out spin–orbit coupling.", "The remaining notes are on the crystal's structure and ground state.", "The gap in r²SCAN+rVV10 is typically 20 to 30% too narrow, by our tests.", "With spin–orbit coupling a gap in r²SCAN+rVV10 is usually too narrow, so it needn't be nearer the real one than the gap without."], "values": {"largest_r_pm_per_V": 1.52, "largest_n3r_pm_per_V": 18.2, "largest_n3r_over_the_permittivity_along_the_field_pm_per_V": 2.2, "of_the_largest_r": {"light_polarised": "along c", "field": "along c", "electrons_part_pm_per_V": 1.74, "ions_part_pm_per_V": -0.22, "clamped_permittivity_along_the_field": 8.27, "vibrations_that_give_most": [{"frequency_cm-1": 64, "part_pm_per_V": 0.41, "kinetic_energy": "44% on Se, 30% on Cd, 14% on Mg and 11% on Te"}, {"frequency_cm-1": 145, "part_pm_per_V": -0.36, "kinetic_energy": "59% on Te and 37% on Cd"}, {"frequency_cm-1": 124, "part_pm_per_V": -0.3, "kinetic_energy": "59% on Te, 25% on Cd and 14% on Se"}]}, "r_pm_per_V": {"r33": -1.52, "r42": 1.03, "r23": 0.94, "r51": 0.85, "r13": 0.83}, "electrons_parts_pm_per_V": {"r33": -1.74, "r42": 0.84, "r23": 0.86, "r51": 0.84, "r13": 0.86}, "ions_parts_pm_per_V": {"r33": 0.22, "r42": 0.2, "r23": 0.09, "r51": 0.01, "r13": -0.02}, "refractive_indices_for_light_polarised": {"along a": 2.266, "along b": 2.26, "along c": 2.288}}, "structure": {"cell": {"a": 13.077, "b": 7.498, "c": 7.064}, "sites": [["Mg", "8b", 0.1778, 0.156, 0], ["Cd", "4a", 0, 0.3163, 0.4743], ["Te", "4a", 0, 0.3206, 0.8734], ["Se", "8b", 0.1733, 0.1613, 0.3641]], "relaxed_in": "r²SCAN+rVV10", "starting_structure": "a calculated one from the Alexandria database"}, "ground_state": {"method": "r²SCAN+rVV10", "program": "dft", "energy_above_hull_meV_per_atom": 57, "magnetic_order": "none"}, "notes_on_the_results": {"notes": ["The electrons' response keeps r²SCAN's own gap, which is about 2.5 eV on its k-mesh, though a mesh can miss the band edges. The cell is clamped, as above its acoustic resonances, so the part that a piezoelectric strain adds is left out.", "The product n³r is largest for about the same light and field as r.", "The ratio of n³r to the clamped permittivity along the field is largest for about the same light and field as r."]}, "run_times": {"this_property": ["r²SCAN DFPT Raman tensors and χ⁽²⁾ with their ground state (12 atoms, 36 k-points, 150-point k-mesh for the density and further k-points of its own for the field's response): 4.3 min on 16 vCPUs (AMD EPYC).", "r²SCAN+rVV10 finite-difference Γ-point phonons with their ground state (12 atoms, 48 k-points): 6.8 min on 4 vCPUs (Intel Xeon Platinum 8488C).", "r²SCAN DFPT permittivity and Born charges with their ground state (12 atoms, 48 k-points, further k-points of its own for the field's response): 2.1 min on 4 vCPUs (Intel Xeon 6975P-C).", "Together these used 1.7 vCPU-hours."]}}